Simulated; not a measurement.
{"formula": "Hf2TiNi3", "space_group": "Pmmn", "property": "Bader charges", "method": {"name": "r²SCAN, with Bader's analysis of the density", "program": "our DFT code", "known_error": "In our tests on over 100 crystals, our DFT code's and VASP's mean charges of an element differed by 0.01 e in the median, and by about 0.3 e at most, in perchlorates, where our DFT code's match a calculation with all the electrons."}, "notes": ["Sites are numbered by element in the order of the structure's list, and are given only where an element's atoms differ by 0.05 e or more.", "A Bader charge is not an oxidation state: in a salt it's usually smaller, and in an alloy it also counts how the atoms share the space.", "Our own script averages the atoms' charges, and gives any maximum of the density on a bond between two like atoms of a non-metal or metalloid to those atoms.", "Electrons between the atoms, as in an electride, count as an atom's unless the density has a maximum there.", "The values leave out spin–orbit coupling."], "structure": {"origin_choice": 2, "cell": {"a": 3.988, "b": 13.876, "c": 3.286}, "sites": [["Hf", "4e", 0.25, 0.5764, 0.2309], ["Ti", "2a", 0.25, 0.25, 0.781], ["Ni", "2b", 0.25, 0.75, 0.7198], ["Ni", "4e", 0.25, 0.118, 0.2732]], "relaxed_in": "r²SCAN", "starting_structure": "a calculated one from the Alexandria database"}, "values": {"mean_charges_e": {"Hf": 1.51, "Ti": 1.35, "Ni": -1.45}, "charges_of_unlike_sites_e": {"Ni1": -1.08, "Ni2": -1.64}, "mean_basin_volumes_Å3": {"Hf": 14.4, "Ti": 9.7, "Ni": 17.5}}, "ground_state": {"method": "r²SCAN", "program": "our DFT code", "energy_above_hull_meV_per_atom": 15, "magnetic_order": "none"}, "run_times": {"this_property": ["Our DFT code, r²SCAN single point with Bader charges (12 atoms, 504 k-points): 18 s on 16 vCPUs (AMD EPYC)."]}}